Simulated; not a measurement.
{"formula": "Sr5Ca3Mn7TiO24", "space_group": "Cm", "property": "effective masses", "method": {"name": "r²SCAN+U without spin–orbit coupling or phonons, as the bare bands' conductivity masses, averaged over each edge's carriers at 300 K", "program": "The DFT code and BoltzTraP2 26.3.1", "known_error": "We have no test on magnets, whose masses depend strongly on the functional and the U."}, "notes": ["A carrier's mass is the harmonic mean over directions.", "The distance to the next band is the least at one k-point, among the states within 0.1 eV of the edge.", "A density-of-states mass is that of one band with both spins which would hold as many carriers.", "The moments are held in their order, which a real crystal may have lost at 300 K. Another order, even of nearly the same energy, can halve or double a heavy mass.", "Values are capped at 50 mₑ. A heavier mass is only rough, and the interpolation's noise can make it far too light.", "The calculated cell is nearly 4 copies of a smaller one. That folds the bands, so the next band can be the same one, brought from another wavevector.", "These masses can depend strongly on the U, and with the same U two codes differed by a quarter in one of our tests. Real carriers in such a crystal may hop as small polarons, which are left out.", "The remaining notes are on the crystal's structure and ground state.", "In our tests on oxides, the gap in r²SCAN with a U missed measured ones by 0.5 eV on average, and was about as often too wide as too narrow.", "r²SCAN+U can choose the wrong magnetic order, or give one to a crystal that really has none."], "caution": "Some of these results are doubtful; see the notes after them.", "structure": {"cell": {"a": 10.765, "b": 10.693, "c": 7.544, "beta": 90.03}, "sites": [["Sr", "2a", 0, 0, 0], ["Sr", "2a", -0.0008, 0, 0.4981], ["Sr", "2a", 0.4967, 0, -0.0005], ["Sr", "4b", 0.2462, 0.2492, 0.0004], ["Ca", "2a", 0.4945, 0, 0.4972], ["Ca", "4b", 0.2486, 0.247, 0.4974], ["Mn", "2a", 0.2481, 0, 0.2522], ["Mn", "2a", 0.2481, 0, 0.7458], ["Mn", "2a", 0.7457, 0, 0.2513], ["Mn", "4b", 0.4978, 0.2489, 0.2521], ["Mn", "4b", 0.4976, 0.2491, 0.7458], ["Ti", "2a", 0.7454, 0, 0.7453], ["O", "2a", 0.2661, 0, 0.9993], ["O", "2a", 0.2283, 0, 0.4988], ["O", "2a", 0.7202, 0, 0.4945], ["O", "2a", 0.7673, 0, 0.0034], ["O", "4b", 0.1196, 0.3735, 0.7687], ["O", "4b", 0.1212, 0.3754, 0.2262], ["O", "4b", 0.123, 0.1252, 0.2333], ["O", "4b", 0.1232, 0.1251, 0.7654], ["O", "4b", 0.3693, 0.3714, 0.2797], ["O", "4b", 0.373, 0.1243, 0.2797], ["O", "4b", 0.373, 0.1243, 0.7179], ["O", "4b", 0.3721, 0.3705, 0.7218], ["O", "4b", 0.5267, 0.2448, 0.4986], ["O", "4b", 0.4772, 0.2516, 0.9996]], "relaxed_in": "r²SCAN+U (U = 1.7 eV on Mn and 1.4 eV on Ti)", "starting_structure": "a calculated one from the Materials Project"}, "values": {"electron_mass_mₑ": 0.48, "electron_masses_by_direction_mₑ": {"along c": 0.33, "along a": 0.62, "along b": 0.63}, "electron_density_of_states_mass_mₑ": 1.4, "effective_density_of_conduction_states_at_300_K_per_cm3": 4e+19, "distance_to_the_next_conduction_band_of_its_spin_eV": 0.0, "distance_to_the_conduction_bottom_of_the_other_spin_eV": 0.0, "hole_mass_mₑ": 1.7, "hole_masses_by_direction_mₑ": {"along b": 1.1, "along a": 1.1, "along c": "over 50"}, "hole_density_of_states_mass_mₑ": 2.5, "effective_density_of_valence_states_at_300_K_per_cm3": 9.7e+19, "distance_to_the_next_valence_band_of_its_spin_eV": 0.02, "distance_to_the_valence_top_of_the_other_spin_eV": 0.05}, "ground_state": {"method": "r²SCAN+U", "program": "dft", "energy_above_hull_meV_per_atom": 38, "magnetic_order": "ferrimagnetic", "kind_of_order_is_decided_in_this_method": false}, "notes_on_the_results": {"notes": ["Holes: 1.08 mₑ along b, 1.15 along a and 78 along c, with a harmonic mean of 1.66. Their density-of-states mass, that of one band with both spins which would hold as many carriers as all their valleys do, is 2.46 mₑ. At the edge's own wavevector, the next band of its spin lies 0.06 eV lower. Among the states within 0.1 eV of the edge, that vertical distance falls to about 0.02 eV. The other spin's edge lies about 0.05 eV lower.", "The gap of these bands, 0.97 eV, is well under HSE06's, 2.01, but HSE06 can overstate the gaps of such compounds, so either may be the nearer.", "The remaining notes are on the crystal's structure and ground state.", "The magnetic order is undecided, since the lowest states are too close to rank with confidence."]}, "run_times": {"this_property": ["r²SCAN+U single point with band energies, 9 runs (40 atoms, 96 k-points, spin-polarised): from 62 s (bands at 1 k-point) to 11 min (bands at 259 k-points) on 16 vCPUs, summing to 62 min.", "BoltzTraP2, band interpolation and Boltzmann transport (40 atoms, 30 bands, 796 irreducible k-points): 33 s on 4 vCPUs (AMD EPYC).", "Together these used 16 vCPU-hours."]}}